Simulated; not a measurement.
{"formula": "Na2HI", "space_group": "P4/nmm", "property": "effective masses", "method": {"name": "r²SCAN without spin–orbit coupling or phonons, as the bare bands' conductivity masses, averaged over each edge's carriers at 300 K", "program": "The DFT code and BoltzTraP2 26.3.1", "known_error": "We have no test on bands as narrow as its holes', whose masses depend strongly on the functional, and whose real carriers often hop as small polarons, while in our tests the electrons' masses of 12 semiconductors were 8% off HSE06's."}, "notes": ["A carrier's mass is the harmonic mean over directions.", "The distance to the next band is the least at one k-point, among the states within 0.1 eV of the edge.", "Spin–orbit coupling on its heavy atoms can change the masses markedly.", "Coordinates of k are in the reciprocal axes of the conventional cell.", "The remaining notes are on the crystal's structure and ground state.", "The gap in r²SCAN is typically 20 to 30% too narrow, by our tests."], "caution": "Some of these results are doubtful; see the notes after them.", "values": {"electron_mass_mₑ": 0.51, "electron_masses_by_direction_mₑ": {"in the ab plane": 0.51, "along c": 0.53}, "electron_density_of_states_mass_mₑ": 0.91, "effective_density_of_conduction_states_at_300_K_per_cm3": 2.2e+19, "conduction_bottom_at": "M", "distance_to_the_next_conduction_band_eV": 0.0, "hole_mass_mₑ": 4.2, "hole_masses_by_direction_mₑ": {"in the ab plane": 3.4, "along c": 9.0}, "hole_density_of_states_mass_mₑ": 8.5, "effective_density_of_valence_states_at_300_K_per_cm3": 6.2e+20, "valence_top_at": "near k = (0.12, 0.12, 0.46)", "distance_to_the_next_valence_band_eV": 0.05}, "structure": {"origin_choice": 2, "cell": {"a": 4.532, "c": 9.167}, "sites": [["Na", "2a", 0.75, 0.25, 0], ["Na", "2c", 0.25, 0.25, 0.3257], ["H", "2c", 0.25, 0.25, 0.0761], ["I", "2c", 0.25, 0.25, 0.6783]], "relaxed_in": "r²SCAN", "starting_structure": "a calculated one from the Alexandria database"}, "ground_state": {"method": "r²SCAN", "program": "dft", "energy_above_hull_meV_per_atom": 17, "magnetic_order": "none"}, "notes_on_the_results": {"notes": ["Two bands meet at the conduction bottom, to within 5 meV.", "HSE06 puts the conduction bottom at Z, so the electrons' masses may differ from these."]}, "run_times": {"this_property": ["r²SCAN single point with band energies, 3 runs (8 atoms, 75 k-points): from 5 s (bands at 1 k-point) to 16 s (bands at 121 k-points) on 4 vCPUs (Intel Xeon), summing to 29 s.", "r²SCAN single point with band energies, 4 runs (8 atoms, 75 k-points): from 3 s (bands at 246 k-points) to 11 s (bands at 320 k-points) on 16 vCPUs, summing to 25 s.", "BoltzTraP2, band interpolation and Boltzmann transport (8 atoms, 4 bands, 592 irreducible k-points): 15 s on 4 vCPUs (AMD EPYC).", "Together these used 9.6 vCPU-minutes."]}}